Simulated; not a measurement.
{"formula": "AgGaO2", "space_group": "R-3m", "property": "the elastic constants, and the bulk, shear and Young's moduli", "method": {"name": "small strains, starting from the crystal as relaxed in PBE+D3", "program": "our DFT code", "run_in": "PBE+D3", "as_run": ["Our DFT code strained the relaxed crystal, in PBE+D3."], "in_general": "The cell is strained slightly along each independent direction, its atoms are relaxed, and the elastic constants are read from the stresses, in the ground state's own method and magnetic order. The moduli are Hill's means for a dense polycrystal at 0 K. They say how a perfect crystal gives at first, and nothing of when it yields or breaks. Our DFT code, VASP or ABINIT gives the forces and stresses, and our own scripts fit the constants to them. Outside our DFT code they also relax the atoms, and they correct VASP's stress for its cutoff."}, "notes": ["Our DFT code strained the relaxed crystal, in PBE+D3."], "caution": "Some of these results are doubtful; see the notes after them.", "structure": {"cell": {"a": 3.003, "c": 18.688}, "sites": [["Ag", "3a", 0, 0, 0], ["Ga", "3b", 0, 0, 0.5], ["O", "6c", 0, 0, 0.1125]], "relaxed_in": "PBE+D3", "starting_structure": "a calculated one from the Open Quantum Materials Database"}, "values": {"bulk_modulus_in_GPa": 146, "shear_modulus_in_GPa": 46, "Young's_modulus_in_GPa": 126}, "notes_on_the_results": {"notes": ["Elastic constants in GPa (atoms relaxed under strains of about 1%, x along a and y in the plane of a and b): C₁₁ = 235, C₁₂ = 83.8, C₁₃ = 73.8, C₃₃ = 413, C₄₄ = 14.3, C₁₄ = 3.0.", "A polycrystal, by Hill's mean: bulk modulus 146 GPa, shear modulus 46.4 GPa, Young's modulus 126 GPa, Poisson's ratio 0.36. The crystal is so anisotropic that the mean is only a rough guide, since Reuss's and Voigt's bounds put the shear modulus between 28.5 and 64.3 GPa."]}, "run_times": {"this_calculation": ["Our DFT code, PBE+D3 relaxation in a fixed cell for the elastic constants, 4 runs (4 atoms, 1,323 k-points): from 12 s (3 steps) to 19 s (4 steps) on 4 vCPUs, summing to 66 s."]}}